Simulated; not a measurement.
{"fragment": "Al(CH3CH(CH2)CH3)", "formula": "AlC4H9", "abbreviations": {"CH3CH(CH2)CH3": "isobutyl, C4H9"}, "face": "NiAl(100)", "about": "Part of a network of reactions for the thermal atomic layer deposition of NiAl on itself. The slab was cut from the crystal at rev-vdW-DF2's lattice (a = 2.881 Å), and is 8.6 Å thick, with its lowest 57% of atoms held and Al outermost. In rev-vdW-DF2 its surface energy is 26% above that of the lowest face that was tried, (110), at chemical potentials midway between those of the film's equilibria with its two neighbouring solids. In rev-vdW-DF2's tests of this slab with Cl, CO and an adatom, a finer k-mesh than the energies' moved an energy of adsorption by up to 0.02 eV (1.4%), a wider cell (where the site was the same) by 0.007 eV (0.4%), and more held layers by 0.03 eV (1.9%), where the percentages are of those energies' mean size.", "method": "Plane-wave PAW DFT. rev-vdW-DF2 made the structures and vibrations, from starts that learned potentials proposed, and r²SCAN+rVV10, optB88-vdW and RPBE are single points on those structures. optB88-vdW is close kin to rev-vdW-DF2, so their agreement shows little, and RPBE has no dispersion, so it binds large fragments too weakly. A star marks what is adsorbed. Each fragment is alone in its cell on a clean face, where a film that grows is crowded and rough. Energies are electronic, with no zero-point energy unless they say so. The slab is Al48Ni36, with its lowest 48 atoms held, in a cell of 1.00 nm² by 27.5 Å, with a dipole correction. Its k-mesh is 2×2 shifted for structures and 3×3 shifted for energies, which are extrapolated from a Gaussian smearing of 0.2 eV. Each energy had a search for lower electronic states. rev-vdW-DF2's also tested for a magnet, and the other methods have spin only where it found one. Free molecules and solids were relaxed in rev-vdW-DF2 too, in cells and meshes of their own, and each method has one cutoff for them and the slab. Atoms count as bonded within 1.22 times the sum of their covalent radii plus 0.1 Å, and hollows of different stacking aren't told apart. Wavenumbers are with the slab held still, so by the reduced mass the stretch of a bond to one of its atoms is too low, by up to about half where that atom is much the lighter.", "search": "The learned potential PET-MAD relaxed 112 starts, which were made by docking it at random sites. It then tried 96 changes to the lowest. Another learned potential relaxed 144 more starts. DFT relaxed 4 of the proposed structures.", "known_errors": ["Against 9 binding energies of H, O and small molecules on Ru, Rh and Ir, derived from measurements, the mean absolute error was 0.33 eV (29% of the mean size) in rev-vdW-DF2, 0.49 (43%) in r²SCAN+rVV10, 0.33 (29%) in optB88-vdW and 0.29 (25%) in RPBE. In rev-vdW-DF2, all of them were too strong. RPBE's error is mostly that of NH₃ and two alkanes, which it binds too weakly or not at all. In rev-vdW-DF2, 7 differences between them of over 0.2 eV (0.61 on average) were 25% off, and 100% had the right sign. So rev-vdW-DF2 missed our pass mark (0.2 eV and 25%, with differences under 50% off and 85% right in sign). Trends between faces are barely tested. No measured case had a halogen, a precursor or a large ligand, or was on Mo or a compound.", "In all 26 whole reactions that were checked against tabulated enthalpies (of metal halides, carbonyls and RuO₄), all four methods put the way from the gaseous precursor to the film too far uphill, by a mean 1.6 to 1.9 eV a molecule (47% to 57% of the mean size). Their spread doesn't show this error, and how it's shared among the steps is unknown.", "A random 75 early fragments were searched again, about three times as hard and from another seed. In rev-vdW-DF2 that found a state over 0.1 eV lower (3% of a mean formation energy) in 6 of them, by at most 0.8 eV. The larger ones among them had had about 50 to 65 starts on PET-MAD, where later ones have 112."], "formation_energy_eV": {"reaction": "Al(solid) + 4 CH4(g) → Al(CH3CH(CH2)CH3)* + 3.5 H2(g)", "rev-vdW-DF2": 1.24, "r²SCAN+rVV10": 1.57, "optB88-vdW": 1.06, "RPBE": 2.11, "range": "1.05 eV, 70% of their mean size (0.51 eV without RPBE)", "signs": "agree"}, "in_rev-vdW-DF2": {"bonded": "Al to 4 Al", "bonds_to_the_slab_Å": {"Al1–Al(s)": [2.68, 2.68, 2.69, 2.69]}, "own_bonds_Å": {"Al1–C2": 2.0, "C2–C5": 1.54, "C5–C7": 1.53, "C5–C11": 1.53}, "bader_charge_e": 0.24, "bader_charges_e": {"Al1": 0.95, "C2": -0.65, "C5": 0.09, "C7": 0.02, "C11": 0.02}, "work_function_eV": {"clean": 4.22, "with_it": 4.28}, "largest_move_of_a_slab_atom_Å": 0.23, "wavenumbers_cm-1": "32 46 58 98 100 179 186 220 239 266 343 362 477 581 642 786 895 940 942 991 996 1144 1159 1177 1283 1313 1344 1360 1390 1427 1433 1441 1451 2867 2902 2909 2910 2950 2969 2974 2995 2997", "structure_Å": "Al1 0.00 0.00 1.92; C2 -0.07 -0.02 3.92; H3 0.27 0.97 4.26; H4 0.69 -0.74 4.26; C5 -1.44 -0.35 4.55; H6 -1.32 -0.32 5.65; C7 -2.50 0.69 4.18; H8 -3.46 0.49 4.68; H9 -2.69 0.69 3.09; H10 -2.18 1.71 4.46; C11 -1.91 -1.76 4.17; H12 -2.08 -1.83 3.08; H13 -2.85 -2.02 4.68; H14 -1.16 -2.52 4.44; Al(s) 0.40 -1.92 0.08; Al(s) -0.38 1.92 0.08; Al(s) 1.93 0.38 0.10; Al(s) -1.90 -0.38 0.06"}, "run_times": ["a search for a fragment's poses with the learned potential PET-MAD (98 atoms): 742 s on 16 vCPUs (AMD EPYC).", "relaxations with a learned potential, and not DFT (98 atoms): 62 s on one shared H100.", "rev-vdW-DF2 relaxation of a slab, 5 runs (84 to 98 atoms): 53 to 491 s each on 16 vCPUs (AMD EPYC, Intel Xeon).", "rev-vdW-DF2 single point on a slab, with a search for lower electronic states, 3 runs (84 to 98 atoms): 37 to 279 s each on 16 vCPUs (AMD EPYC, Intel Xeon).", "r²SCAN+rVV10 single point on a slab, with a search for lower electronic states, 2 runs (84 to 98 atoms): 130 to 269 s each on 16 vCPUs (AMD EPYC, Intel Xeon).", "optB88-vdW single point on a slab, with a search for lower electronic states, 2 runs (84 to 98 atoms): 73 to 78 s each on 16 vCPUs (Intel Xeon).", "RPBE single point on a slab, with a search for lower electronic states, 2 runs (84 to 98 atoms): 36 to 44 s each on 16 vCPUs (AMD EPYC, Intel Xeon).", "rev-vdW-DF2 force constants of an adsorbate by finite differences in the DFT code, 3 runs (98 atoms): 286 to 463 s each on 16 vCPUs (AMD EPYC, Intel Xeon)."]}